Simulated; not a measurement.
{"series": "insertion in a surface bond, as the reaction changes (crystal: In₀.₅Ga₀.₅P; face: (001)-2×2; cover of the other sites: H; at a surface P atom)", "what_changes": "the reaction", "about": "These values are gathered from the members' own records, and the series may have further members that aren't given here. A pair of members is compared in the methods that have both. The methods disagree on it if two put it in opposite orders, each by more than any stated margin, and it's otherwise too close to tell if one is within that margin. Signs are counted likewise. A percentage is null where the mean size is within the margin. Agreement between methods doesn't show that they're right.", "quantities": [{"quantity": "the barrier from the lowest earlier minimum on the surface to the saddle, in eV", "methods_and_checks": ["Plane-wave PAW DFT on slabs in the DFT code, with no zero-point terms. A learned potential proposed the structures, r²SCAN+rVV10 converged them, and any other method is a single point on those. This sort of step hasn't been checked against measurements. Where 17 of our saddles' energies from the gas were set against experiments, mostly for small molecules on silicon and metals, r²SCAN+rVV10 was off by 0.38 eV on average (70% of their mean size), and too low in 16. On the same structures the error was 0.30 eV (55%) in rev-vdW-DF2, 0.28 eV (51%) in RPBE. RPBE has no dispersion term, so can put a state that dispersion binds, as it does a large adsorbed molecule, far too high. The methods' agreement is therefore also counted without it."], "members": [{"member": "GaCH₃(g) + H* → GaH(CH₃)*", "note": "Its own record lists a doubt.", "r²SCAN+rVV10": 0.52, "HSE06-D3(BJ)": 0.63, "rev-vdW-DF2": 0.53, "RPBE": 0.53, "ωB97M-V": 0.87}, {"member": "InCH₃(g) + H* → InH(CH₃)*", "note": "Its own record lists a doubt.", "r²SCAN+rVV10": 0.73, "HSE06-D3(BJ)": 0.89, "rev-vdW-DF2": 0.72, "RPBE": 0.64, "ωB97M-V": 1.1}], "agreement": {"margin": 0.03, "all methods but RPBE": {"on_each_member's_sign": {"agree": 2, "disagree": 0}, "on_each_pair's_order": {"agree": 1, "disagree": 0}}, "all methods": {"on_each_member's_sign": {"agree": 2, "disagree": 0}, "on_each_pair's_order": {"agree": 1, "disagree": 0}}, "HSE06-D3(BJ) against r²SCAN+rVV10": {"on_each_member's_sign": {"agree": 2, "disagree": 0}, "on_each_pair's_order": {"agree": 1, "disagree": 0}, "mean_difference": 0.135, "mean_absolute_difference_as_percent_of_the_mean_size": 21.6, "mean_absolute_difference_in_changes_between_members_as_percent_of_their_mean_size": 23.8}, "rev-vdW-DF2 against r²SCAN+rVV10": {"on_each_member's_sign": {"agree": 2, "disagree": 0}, "on_each_pair's_order": {"agree": 1, "disagree": 0}, "mean_difference": 0.0, "mean_absolute_difference_as_percent_of_the_mean_size": 1.6, "mean_absolute_difference_in_changes_between_members_as_percent_of_their_mean_size": 9.5}, "ωB97M-V against r²SCAN+rVV10": {"on_each_member's_sign": {"agree": 2, "disagree": 0}, "on_each_pair's_order": {"agree": 1, "disagree": 0}, "mean_difference": 0.36, "mean_absolute_difference_as_percent_of_the_mean_size": 57.6, "mean_absolute_difference_in_changes_between_members_as_percent_of_their_mean_size": 9.5}, "RPBE against r²SCAN+rVV10": {"on_each_member's_sign": {"agree": 2, "disagree": 0}, "on_each_pair's_order": {"agree": 1, "disagree": 0}, "mean_difference": -0.04, "mean_absolute_difference_as_percent_of_the_mean_size": 8.0, "mean_absolute_difference_in_changes_between_members_as_percent_of_their_mean_size": 47.6}}}, {"quantity": "the largest rise on the whole way from the reactants to the products, any desorption included, in eV", "methods_and_checks": ["Plane-wave PAW DFT on slabs in the DFT code, with no zero-point terms. A learned potential proposed the structures, r²SCAN+rVV10 converged them, and any other method is a single point on those. This sort of step hasn't been checked against measurements. Where 17 of our saddles' energies from the gas were set against experiments, mostly for small molecules on silicon and metals, r²SCAN+rVV10 was off by 0.38 eV on average (70% of their mean size), and too low in 16. On the same structures the error was 0.30 eV (55%) in rev-vdW-DF2, 0.28 eV (51%) in RPBE. RPBE has no dispersion term, so can put a state that dispersion binds, as it does a large adsorbed molecule, far too high. The methods' agreement is therefore also counted without it."], "members": [{"member": "GaCH₃(g) + H* → GaH(CH₃)*", "note": "Its own record lists a doubt.", "r²SCAN+rVV10": 0.52, "HSE06-D3(BJ)": 0.63, "rev-vdW-DF2": 0.53, "RPBE": 0.53, "ωB97M-V": 0.87}, {"member": "InCH₃(g) + H* → InH(CH₃)*", "note": "Its own record lists a doubt.", "r²SCAN+rVV10": 0.73, "HSE06-D3(BJ)": 0.89, "rev-vdW-DF2": 0.72, "RPBE": 0.64, "ωB97M-V": 1.1}], "agreement": {"margin": 0.03, "all methods but RPBE": {"on_each_member's_sign": {"agree": 2, "disagree": 0}, "on_each_pair's_order": {"agree": 1, "disagree": 0}}, "all methods": {"on_each_member's_sign": {"agree": 2, "disagree": 0}, "on_each_pair's_order": {"agree": 1, "disagree": 0}}, "HSE06-D3(BJ) against r²SCAN+rVV10": {"on_each_member's_sign": {"agree": 2, "disagree": 0}, "on_each_pair's_order": {"agree": 1, "disagree": 0}, "mean_difference": 0.135, "mean_absolute_difference_as_percent_of_the_mean_size": 21.6, "mean_absolute_difference_in_changes_between_members_as_percent_of_their_mean_size": 23.8}, "rev-vdW-DF2 against r²SCAN+rVV10": {"on_each_member's_sign": {"agree": 2, "disagree": 0}, "on_each_pair's_order": {"agree": 1, "disagree": 0}, "mean_difference": 0.0, "mean_absolute_difference_as_percent_of_the_mean_size": 1.6, "mean_absolute_difference_in_changes_between_members_as_percent_of_their_mean_size": 9.5}, "ωB97M-V against r²SCAN+rVV10": {"on_each_member's_sign": {"agree": 2, "disagree": 0}, "on_each_pair's_order": {"agree": 1, "disagree": 0}, "mean_difference": 0.36, "mean_absolute_difference_as_percent_of_the_mean_size": 57.6, "mean_absolute_difference_in_changes_between_members_as_percent_of_their_mean_size": 9.5}, "RPBE against r²SCAN+rVV10": {"on_each_member's_sign": {"agree": 2, "disagree": 0}, "on_each_pair's_order": {"agree": 1, "disagree": 0}, "mean_difference": -0.04, "mean_absolute_difference_as_percent_of_the_mean_size": 8.0, "mean_absolute_difference_in_changes_between_members_as_percent_of_their_mean_size": 47.6}}}, {"quantity": "the saddle's energy from the gas, in eV", "methods_and_checks": ["Plane-wave PAW DFT on slabs in the DFT code, with no zero-point terms. A learned potential proposed the structures, r²SCAN+rVV10 converged them, and any other method is a single point on those. This sort of step hasn't been checked against measurements. Where 17 of our saddles' energies from the gas were set against experiments, mostly for small molecules on silicon and metals, r²SCAN+rVV10 was off by 0.38 eV on average (70% of their mean size), and too low in 16. On the same structures the error was 0.30 eV (55%) in rev-vdW-DF2, 0.28 eV (51%) in RPBE. RPBE has no dispersion term, so can put a state that dispersion binds, as it does a large adsorbed molecule, far too high. The methods' agreement is therefore also counted without it."], "members": [{"member": "GaCH₃(g) + H* → GaH(CH₃)*", "note": "Its own record lists a doubt.", "r²SCAN+rVV10": -0.37, "HSE06-D3(BJ)": -0.28, "rev-vdW-DF2": -0.2, "RPBE": 0.41, "ωB97M-V": 0.32}, {"member": "InCH₃(g) + H* → InH(CH₃)*", "note": "Its own record lists a doubt.", "r²SCAN+rVV10": -0.16, "HSE06-D3(BJ)": -0.12, "rev-vdW-DF2": -0.02, "RPBE": 0.48, "ωB97M-V": 0.38}], "agreement": {"margin": 0.03, "all methods but RPBE": {"on_each_member's_sign": {"agree": 0, "disagree": 2}, "on_each_pair's_order": {"agree": 1, "disagree": 0}}, "all methods": {"on_each_member's_sign": {"agree": 0, "disagree": 2}, "on_each_pair's_order": {"agree": 1, "disagree": 0}}, "HSE06-D3(BJ) against r²SCAN+rVV10": {"on_each_member's_sign": {"agree": 2, "disagree": 0}, "on_each_pair's_order": {"agree": 1, "disagree": 0}, "mean_difference": 0.065, "mean_absolute_difference_as_percent_of_the_mean_size": 24.5, "mean_absolute_difference_in_changes_between_members_as_percent_of_their_mean_size": 23.8}, "rev-vdW-DF2 against r²SCAN+rVV10": {"on_each_member's_sign": {"agree": 1, "disagree": 0, "too_close_to_tell": 1}, "on_each_pair's_order": {"agree": 1, "disagree": 0}, "mean_difference": 0.155, "mean_absolute_difference_as_percent_of_the_mean_size": 58.5, "mean_absolute_difference_in_changes_between_members_as_percent_of_their_mean_size": 14.3}, "ωB97M-V against r²SCAN+rVV10": {"on_each_member's_sign": {"agree": 0, "disagree": 2}, "on_each_pair's_order": {"agree": 1, "disagree": 0}, "mean_difference": 0.615, "mean_absolute_difference_as_percent_of_the_mean_size": 232.1, "mean_absolute_difference_in_changes_between_members_as_percent_of_their_mean_size": 71.4}, "RPBE against r²SCAN+rVV10": {"on_each_member's_sign": {"agree": 0, "disagree": 2}, "on_each_pair's_order": {"agree": 1, "disagree": 0}, "mean_difference": 0.71, "mean_absolute_difference_as_percent_of_the_mean_size": 267.9, "mean_absolute_difference_in_changes_between_members_as_percent_of_their_mean_size": 66.7}}}, {"quantity": "the reaction energy, in eV", "methods_and_checks": ["Plane-wave PAW DFT on slabs in the DFT code, with no zero-point terms. A learned potential proposed the structures, r²SCAN+rVV10 converged them, and any other method is a single point on those. This sort of step hasn't been checked against measurements. Where 17 of our saddles' energies from the gas were set against experiments, mostly for small molecules on silicon and metals, r²SCAN+rVV10 was off by 0.38 eV on average (70% of their mean size), and too low in 16. On the same structures the error was 0.30 eV (55%) in rev-vdW-DF2, 0.28 eV (51%) in RPBE. RPBE has no dispersion term, so can put a state that dispersion binds, as it does a large adsorbed molecule, far too high. The methods' agreement is therefore also counted without it."], "members": [{"member": "GaCH₃(g) + H* → GaH(CH₃)*", "note": "Its own record lists a doubt.", "r²SCAN+rVV10": -1.93, "HSE06-D3(BJ)": -1.92, "rev-vdW-DF2": -1.52, "RPBE": -1.07, "ωB97M-V": -1.62}, {"member": "InCH₃(g) + H* → InH(CH₃)*", "note": "Its own record lists a doubt.", "r²SCAN+rVV10": -1.48, "HSE06-D3(BJ)": -1.52, "rev-vdW-DF2": -1.14, "RPBE": -0.56, "ωB97M-V": -1.31}], "agreement": {"margin": 0.03, "all methods but RPBE": {"on_each_member's_sign": {"agree": 2, "disagree": 0}, "on_each_pair's_order": {"agree": 1, "disagree": 0}}, "all methods": {"on_each_member's_sign": {"agree": 2, "disagree": 0}, "on_each_pair's_order": {"agree": 1, "disagree": 0}}, "HSE06-D3(BJ) against r²SCAN+rVV10": {"on_each_member's_sign": {"agree": 2, "disagree": 0}, "on_each_pair's_order": {"agree": 1, "disagree": 0}, "mean_difference": -0.015, "mean_absolute_difference_as_percent_of_the_mean_size": 1.5, "mean_absolute_difference_in_changes_between_members_as_percent_of_their_mean_size": 11.1}, "rev-vdW-DF2 against r²SCAN+rVV10": {"on_each_member's_sign": {"agree": 2, "disagree": 0}, "on_each_pair's_order": {"agree": 1, "disagree": 0}, "mean_difference": 0.375, "mean_absolute_difference_as_percent_of_the_mean_size": 22.0, "mean_absolute_difference_in_changes_between_members_as_percent_of_their_mean_size": 15.6}, "ωB97M-V against r²SCAN+rVV10": {"on_each_member's_sign": {"agree": 2, "disagree": 0}, "on_each_pair's_order": {"agree": 1, "disagree": 0}, "mean_difference": 0.24, "mean_absolute_difference_as_percent_of_the_mean_size": 14.1, "mean_absolute_difference_in_changes_between_members_as_percent_of_their_mean_size": 31.1}, "RPBE against r²SCAN+rVV10": {"on_each_member's_sign": {"agree": 2, "disagree": 0}, "on_each_pair's_order": {"agree": 1, "disagree": 0}, "mean_difference": 0.89, "mean_absolute_difference_as_percent_of_the_mean_size": 52.2, "mean_absolute_difference_in_changes_between_members_as_percent_of_their_mean_size": 13.3}}}]}